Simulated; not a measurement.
{"formula": "Zn4P6N12Se", "space_group": "I-43m", "property": "Seebeck coefficient against doping and temperature", "of": {"carriers": "electrons"}, "method": {"name": "Boltzmann equation at a constant relaxation time, on HSE06's bands with spin–orbit coupling, as our own script fitted them to its levels and r²SCAN's", "program": "The DFT code and BoltzTraP2 26.3.1"}, "notes": ["BoltzTraP2 interpolated the bands from 56 k-points that symmetry leaves distinct, and misses further points near the edges by about 2 meV.", "Each mass is that of one parabolic band with as many electrons and the same conductivity or Seebeck coefficient.", "While one sign of carrier conducts, the coefficient depends on how the relaxation time changes with energy, and not on its length. The second set of values has scattering in proportion to the density of states, which in doped crystals missed measurements by more, nearly always falling short, and sometimes had the wrong sign.", "Doping only moves the Fermi level in the static crystal's bands, which is crude at 10²¹ per cm³. Phonon drag and polarons are left out, and whether the crystal can be so doped or so heated isn't calculated.", "The remaining notes are on the crystal's structure and ground state.", "The gap in r²SCAN is typically 20 to 30% too narrow, by our tests."], "caution": "Some of these results are doubtful; see the notes after them.", "structure": {"cell": {"a": 8.226}, "sites": [["Zn", "8c", 0.1716, 0.1716, 0.1716], ["P", "12d", 0.25, 0.5, 0], ["N", "24g", 0.141, 0.141, 0.4128], ["Se", "2a", 0, 0, 0]], "relaxed_in": "r²SCAN", "starting_structure": "a calculated one from the Open Quantum Materials Database"}, "values": {"net_doping_per_cm3": [1e+18, 1e+19, 1e+20, 1e+21], "seebeck_coefficient_microvolt_per_K": {"300 K": [-482, -287, -114, -52], "600 K": [-580, -383, -198, -96], "900 K": [-655, -458, -269, -132]}, "seebeck_coefficient_with_scattering_by_density_of_states_microvolt_per_K": {"300 K": [-434, -241, -78, -1], "600 K": [-518, -321, -134, -5], "900 K": [-569, -372, -180, -28]}, "conductivity_over_relaxation_time_1e18_per_ohm_m_s": {"300 K": [0.03, 0.3, 3.0, 24], "600 K": [0.029, 0.29, 2.8, 23], "900 K": [0.026, 0.26, 2.5, 21]}, "fermi_level_above_the_conduction_band_bottom_eV": {"300 K": [-0.08, -0.02, 0.08, 0.31], "600 K": [-0.22, -0.1, 0.05, 0.29], "900 K": [-0.38, -0.2, -0.01, 0.25]}, "conductivity_mass_in_electron_masses": {"300 K": [0.93, 0.93, 0.95, 1.2], "600 K": [0.98, 0.98, 1.0, 1.2], "900 K": [1.1, 1.1, 1.1, 1.4]}, "seebeck_mass_in_electron_masses": {"300 K": [0.92, 0.92, 0.91, 1.8], "600 K": [0.98, 0.98, 1.0, 1.7], "900 K": [1.2, 1.2, 1.2, 1.7]}, "highest_power_factor_over_relaxation_time_1e10_W_per_m_K2_s": {"300 K": 6.7, "600 K": 21, "900 K": 36}, "doping_at_that_power_factor_per_cm3": {"300 K": 1e+21, "600 K": 1e+21, "900 K": 1e+21}, "seebeck_coefficient_at_that_power_factor_microvolt_per_K": {"300 K": -52, "600 K": -96, "900 K": -132}, "with_a_coefficient_of_at_least_100_microvolt_per_K": {"highest_power_factor_over_relaxation_time_1e10_W_per_m_K2_s": {"300 K": 3.9, "600 K": 20}, "doping_at_that_power_factor_per_cm3": {"300 K": 7e+19, "600 K": 9e+20}, "seebeck_coefficient_at_that_power_factor_microvolt_per_K": {"300 K": -138, "600 K": -100}}, "gap_of_these_bands_eV": 5.86}, "ground_state": {"method": "r²SCAN", "program": "dft", "energy_above_hull_meV_per_atom": 0, "magnetic_order": "none"}, "notes_on_the_results": {"notes": ["The bands are r²SCAN's, corrected by a fit to HSE06's own levels at 34 k-points. Near the edges the fit misses a point that is left out of it by about 4 meV, on average.", "The bands have a gap of 5.86 eV, against a gap of 4.83 eV in r²SCAN with spin–orbit coupling.", "Within 0.3 eV of their bottom, the conduction bands have minima at Γ (one valley), at Γ (one valley, 0.23 eV higher) and at Γ (one valley, shared by 2 bands, 0.25 eV higher).", "The highest power factor is sought among the dopings of 10¹⁷ to 10²¹ per cm³ that give the coefficient the carriers' own sign, and leave the Fermi level within 0.5 eV of the gap. At 300, 600 and 900 K it is still rising at one of those limits. At 300 and 600 K its coefficient is under 100 μV/K in size, so the carriers' own conduction of heat would leave a poor thermoelectric."], "on_the_method": {"known_error": "In our only tests with gaps over 1 eV in r²SCAN, on three oxides and TiCoSb, whose gaps reach 2.2 eV, it fell short of all 14 measured coefficients, typically by a third."}}, "run_times": {"this_property": ["r²SCAN+SOC single point with band energies, 4 runs (23 atoms, 32 k-points): from 13 s (bands at 9 k-points) to 94 s (bands at 73 k-points) on 16 vCPUs (AMD EPYC), summing to 2.6 min.", "Gaussian-process model of a hybrid's correction to the bands, 3 runs: 2 s each on 4 vCPUs (AMD EPYC), summing to 6 s.", "HSE06+SOC single point with band energies, 4 runs (23 atoms, 3×3×3 k-mesh, light settings): from 2.4 min (bands at 6 k-points) to 3.3 min (bands at 9 k-points) on 32 vCPUs (AMD EPYC), summing to 11 min.", "BoltzTraP2, band interpolation and Boltzmann transport (23 atoms, 30 bands, 56 irreducible k-points): 9 s on 4 vCPUs (AMD EPYC).", "BoltzTraP2, band interpolation and search for valleys (23 atoms, 30 bands, 56 irreducible k-points): 3 s on 4 vCPUs (AMD EPYC).", "Together these used 6.7 vCPU-hours."]}}